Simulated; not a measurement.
{"formula": "K5NaH6", "space_group": "C2/m", "property": "spin–orbit splittings at the band edges", "method": {"name": "r²SCAN with spin–orbit coupling", "program": "dft", "known_error": "In our tests on 11 semiconductors with no atom heavier than tellurium, r²SCAN's split-off energies were typically 5% under the measured ones (in Carrier and Wei, arXiv:cond-mat/0403409), while its gaps are usually too narrow, and its spin splittings have had only one test against measurement (Sakano et al., arXiv:1205.3005)."}, "notes": ["The bands, and so the gap, were made self-consistent with spin–orbit coupling, with no atom moved.", "The crystal has an inversion, which with time reversal keeps every level twofold, so no band's spins are split.", "Coordinates of k are in the reciprocal axes of the conventional cell.", "The remaining notes are on the crystal's structure and ground state.", "The gap in r²SCAN is typically 20 to 30% too narrow, by our tests."], "values": {"r²SCAN_gap_without_the_coupling_eV": 3.71, "r²SCAN_gap_with_the_coupling_eV": 3.71, "valence_top_at": "near k = (0.31, 0, −0.1)", "conduction_bottom_at": "Γ", "valence_spin_splitting_meV": 0, "valence_spin_splitting_coefficient_α_eV_Å": 0, "conduction_spin_splitting_meV": 0, "conduction_spin_splitting_coefficient_α_eV_Å": 0}, "structure": {"cell": {"a": 6.769, "b": 11.747, "c": 6.756, "beta": 109.43}, "sites": [["K", "2a", 0, 0, 0], ["K", "4g", 0, 0.3357, 0], ["K", "4h", 0, 0.1671, 0.5], ["Na", "2d", 0, 0.5, 0.5], ["H", "4i", 0.2659, 0, 0.7341], ["H", "8j", 0.2392, 0.3419, 0.7427]], "relaxed_in": "r²SCAN", "starting_structure": "a calculated one from the Alexandria database"}, "ground_state": {"method": "r²SCAN", "program": "dft", "energy_above_hull_meV_per_atom": 19, "magnetic_order": "none"}, "notes_on_the_results": {"notes": ["Without the coupling, neither edge is a threefold level that lies clear of the other bands, so no split-off energy is given."]}, "run_times": {"this_property": ["r²SCAN+SOC single point with band energies (12 atoms, 36 k-points, with a search for the band edges over many further k-points): 5 s on 16 vCPUs (AMD EPYC)."]}}